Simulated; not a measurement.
{"formula": "URh3B", "space_group": "Pm-3m", "property": "orbital make-up of the electronic states", "method": {"name": "r²SCAN, with Löwdin's projections of the states", "program": "our DFT code", "known_error": "In our tests on 61 crystals, our DFT code and VASP agreed within 0.05 eV on a centre and 1 point on a share nine times in ten, but another choice of orbitals often changes a share by 10 to 60% of itself, and typically moves a centre by 0.1 eV, or by 0.3 for an early metal's d and 0.7 for a metal's p."}, "notes": ["Our DFT code projects the states on free atoms' orbitals, made orthogonal by Löwdin's method, and our own script averages over energy, so counts and shares are approximate.", "A shell's centre is the mean energy of the middle 80% of its filled states, over all its element's atoms, and its marks are the means around their 10% and 90% points. Its count includes its share of the bonds, so a formally empty shell has one too.", "Energies are from the Fermi level, and states are counted down to −12 eV, or −17 for U 6d and B 2p. A shell may have gaps between its marks, so its centre is a mean and needn't be a level. Weight in a distant band can pull a mark far out, and the centre too.", "In reality the 5f states of U are much changed by spin–orbit coupling and by correlation, which are left out, so their figures are only a rough guide.", "Densities of states are of both spins, and are converged to about 5%, except beside narrow peaks and in dips. Those at the Fermi level are averaged over about 0.1 eV, so beside a steep edge they take in its tail.", "The rest of the states lies in shells that aren't named, such as most elements' outer s, or in no orbital, as between the atoms. Most metals' empty p shells aren't projected on, so their neighbours' counts and shares take in part of that weight.", "The d shell of U is wide enough to take in part of the neighbours' states, so its weight in the filled states and at the Fermi level can be too high.", "The remaining notes are on the crystal's structure and ground state.", "A partly filled 5f shell has several states in r²SCAN, and a calculation can end in one that is up to 0.1 eV per atom above the lowest, with another gap and another ranking of the magnetic orders. In our tests, r²SCAN's volumes for metals with moments on uranium ran from 4% too small to 7% too large.", "DFT can miss strong correlation in the 5f bands of uranium, so the real states at the Fermi level may be quite different.", "r²SCAN can give a metal moments that are too large, or that the real one lacks, and can choose the wrong order."], "caution": "The crystal's structure or ground state is in some doubt; see the notes after the results.", "structure": {"cell": {"a": 4.206}, "sites": [["U", "1a", 0, 0, 0], ["Rh", "3c", 0, 0.5, 0.5], ["B", "1b", 0.5, 0.5, 0.5]], "relaxed_in": "r²SCAN", "starting_structure": "a calculated one from the Materials Project"}, "values": {"filled_shells": {"U 6d": {"electrons_per_atom": 2.5, "centre_eV": -3.42, "lower_mark_eV": -5.7, "upper_mark_eV": -1.5}, "U 5f": {"electrons_per_atom": 2.9, "centre_eV": -0.99, "lower_mark_eV": -3.1, "upper_mark_eV": -0.1}, "Rh 4d": {"electrons_per_atom": 8.2, "centre_eV": -3.03, "lower_mark_eV": -5.4, "upper_mark_eV": -1.0}, "B 2p": {"electrons_per_atom": 2.3, "centre_eV": -4.8, "lower_mark_eV": -6.4, "upper_mark_eV": -1.9}}, "states_at_the_fermi_level_per_eV_per_atom": 0.77, "mean_states_per_eV_per_atom_in_ranges_from_the_fermi_level": {"−1.5 to 0 eV": 0.79, "−0.3 to 0 eV": 1.19, "0 to 0.3 eV": 0.52, "0 to 1.5 eV": 0.84}, "shares_at_the_fermi_level_percent": {"U 5f": 67, "Rh 4d": 28, "U 6d": 2, "B 2p": 1, "the rest": 2}, "states_at_the_fermi_level_per_eV_per_atom_of_its_element": {"U 6d": 0.078, "U 5f": 2.59, "Rh 4d": 0.36, "B 2p": 0.028}}, "ground_state": {"method": "r²SCAN", "program": "our DFT code", "energy_above_hull_meV_per_atom": 12, "magnetic_order": "ferromagnetic"}, "notes_on_the_results": {"notes": ["Within 1.5 eV of the Fermi level the density of states, per eV and atom and averaged over about 0.1 eV, is highest (2.45) at +1.25 eV. Within 1.5 eV of the Fermi level it is lowest (0.16) at +0.60 eV.", "The remaining notes are on the crystal's structure and ground state.", "The ground state's moments on uranium are the spins alone, without the orbital moments that spin–orbit coupling brings. The real moments on uranium, and their order, may be quite different, and in many such metals they vanish."]}, "run_times": {"this_property": ["Our DFT code, r²SCAN single point with density of states (5 atoms, 9×9×9 k-mesh, 16×16×16 k-mesh for the density of states, spin-polarised): 28 s on 4 vCPUs (AMD EPYC)."]}}